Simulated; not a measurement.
{"formula": "MgSnO3", "space_group": "R-3", "property": "point defect", "of": {"defect": "interstitial Sn"}, "method": {"name": "HSE06 supercell at one k-point, with the atoms held where r²SCAN left them after a search in PBEsol, and corrected for its size", "program": "VASP 6.6.1, with our DFT code for the band gap and the permittivities, and pydefect 0.10.1 for the correction", "known_error": "This sort of defect wasn't checked systematically, but donors' levels deeper than 0.1 eV were 0.3 eV from measured ones on average, and anion vacancies' 0.5 eV."}, "notes": ["Charges from +4 to 0 were calculated, in a supercell of 80 atoms whose images lie 10.5 Å apart. There, at one mean-value k-point, away from Γ, VASP relaxed 19 defect structures with PBEsol, and then, with r²SCAN, the best at each charge that the defect held. A relaxation stops, often at its first step in the second functional, once it is predicted to gain under 4 meV more in the first or 8 meV in the second, and that gain is counted. One that runs out of steps may have up to 50 meV left. The size correction (after Kumagai and Oba) uses a static permittivity of 9.7 to 10.4 by axis.", "The remaining notes are on the crystal's structure and ground state.", "The gap in r²SCAN is typically 20 to 30% too narrow, by our tests."], "caution": "Some of these results are doubtful; see the notes after them.", "values": {"host_band_gap_eV": 4.51, "stable_charges": null, "transition_levels": [{"charges": "+4/+3", "above_valence_band_eV": 3.47, "below_conduction_band_eV": 1.04}, {"charges": "+3/0", "above_valence_band_eV": null, "below_conduction_band_eV": null}]}, "structure": {"cell": {"a": 5.265, "c": 14.102}, "sites": [["Mg", "6c", 0, 0, 0.1435], ["Sn", "6c", 0, 0, 0.3523], ["O", "18f", 0.0056, 0.3031, 0.2512]], "relaxed_in": "r²SCAN", "starting_structure": "a calculated one from the Materials Project"}, "ground_state": {"method": "r²SCAN", "program": "our DFT code", "energy_above_hull_meV_per_atom": 9, "magnetic_order": "none"}, "notes_on_the_results": {"notes": ["VASP then ran HSE06 on five of the defect's structures and on the perfect cell, with the atoms held. Those are the states that were stable in r²SCAN or might become so, and the hybrid hasn't tested any other charge. The valence-band top is the perfect cell's highest level, moved by r²SCAN's step from its k-point to the true top, and the gap of 4.5 eV is HSE06's by our DFT code. These values leave out spin–orbit coupling, which hardly changes the ground state's gap.", "The study in r²SCAN has these doubts. The closed shell at a charge of +2 came out unstable beside a stable open one, from whose structure it wasn't started. So a lower form or spin of it may have been missed, and its energy and levels aren't settled. The hybrid ran only on its structures, so a level beside a charge of +2 isn't settled here either.", "As the Fermi level rises through the gap, the defect's charge seems to go from +4 to +3, then 0. (+4/+3) lies 3.47 eV above the valence-band top and 1.04 eV below the conduction-band bottom. (+3/0) isn't settled, and came out 4.11 eV above the valence-band top and 0.40 eV below the conduction-band bottom. It takes more than one electron at once (negative U), and there the charge +2 lies 0.28 eV higher and +1 lies 0.42 eV higher. No negative state was found to be stable in the gap.", "Counting from the valence-band top, the study from r²SCAN's energies, in the same gap, has (+4/+3) at 3.42 eV; (+3/0) at 4.16 eV. Not all of that study's levels are settled.", "At a charge of +3, with one unpaired electron and 31% of the atoms' spin on one Sn, it has 6 O at 2.07 to 2.31 Å, and one Mg atom has moved 3.1 Å away from it. At a charge of 0, it has 3 O at 2.09 to 2.13 Å and 1 Sn at 2.51 Å. At a charge of +4, it has 6 O at 2.02 to 2.22 Å, and one Mg atom has moved 3.1 Å away from it.", "No run was made at a negative charge, since the search stops where PBEsol shows no level of the defect's own for more electrons, so such a state isn't ruled out.", "Each charge's spin was chosen at a k-point that splits degenerate levels, and in PBEsol unless another came close there, so a higher one may be the true one. Only its likeliest places were calculated, so a lower one may have been missed. At a charge of +3 and +4 it has pushed one Mg so far that it may have taken that atom's site, and left that atom as the interstitial. The two may then cost less apart. Only the nearest neighbours are listed, so longer bonds may be left out.", "HSE06 often makes so wide a gap too narrow, by a few tenths of an eV or, in the widest, by over 2 eV, so levels may lie further from one edge or both than is given, and one just inside the true gap may be missed."]}, "run_times": {"this_property": ["Our DFT code, r²SCAN single point (10 atoms, 98 k-points): 7 s on 4 vCPUs (Intel Xeon Platinum 8259CL).", "Our DFT code, HSE06 single point with band energies (10 atoms, 4×4×4 k-mesh, bands at 2 k-points): 11 s on 16 vCPUs (AMD EPYC).", "Our DFT code, r²SCAN single point with band energies (10 atoms, 196 k-points, bands at 4 k-points): 7 s on 4 vCPUs (Intel Xeon Platinum 8488C).", "Our DFT code, r²SCAN DFPT Γ-point phonons, permittivity and Born charges with their ground state (10 atoms, 98 k-points, further k-points of its own for the field's response): 9 s on 16 vCPUs (AMD EPYC).", "pydefect, finite-size charge corrections, 23 runs: 2 to 3 s each on 4 vCPUs (AMD EPYC), summing to 53 s.", "Its runs, timed or not, include those on the perfect crystal, and the semilocal search for the defect's structures."]}}